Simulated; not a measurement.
{"formula": "Co2PdPtSi2", "space_group": "P4mm", "property": "optical response and colour of a metal", "method": {"name": "r²SCAN", "program": "dft", "known_error": "In our tests on 21 metals, its reflectance near 633 nm missed the measured one by 4 percentage points in the median, but by 19 to 28 in copper, TiN and AuAl₂, and in an earlier test by 38 in VN."}, "notes": ["The spectrum is that of independent particles, without local fields or spin–orbit coupling. The free electrons' damping isn't calculated, but taken as 0.1 eV. The transitions between bands are smeared by 0.1 eV, and their lifetimes, which would smooth peaks and dips, are left out.", "A reflectance is a flat surface's at normal incidence, and the colour is that of its mirror reflection in daylight. They and ε are means over polarisations. The film is free-standing and has that mean ε, and the sunlight is AM1.5G. The sphere is far smaller than the wavelength, and a value for a range is a mean over photon energy.", "These are the figures of the magnetic order that is given, and can change much with that order. The plasma energy and colour can be far off if the moments are false.", "The lowest plasmon is taken as the first energy at which ε₁ rises through zero with an ε₂ under 2, or under 5 if that zero is sharp. The strongest peak of energy loss can lie far higher. Over 8 eV ε₁ often grazes zero, so the plasmon can be many eV wide, and another zero could have counted. Its energy hasn't been tested against measurement.", "The remaining notes are on the crystal's structure and ground state.", "r²SCAN puts the magnetic metals Cr, Fe and Co too low in energy beside many of their compounds, so one that has been made can seem unstable, most of all where that element is among its competing phases."], "caution": "The crystal's structure or ground state is in some doubt; see the notes after the results.", "structure": {"cell": {"a": 3.552, "c": 5.963}, "sites": [["Co", "2c", 0.5, 0, 0], ["Pd", "1a", 0, 0, 0.3694], ["Pt", "1b", 0.5, 0.5, 0.6348], ["Si", "1a", 0, 0, 0.7665], ["Si", "1b", 0.5, 0.5, 0.2343]], "relaxed_in": "r²SCAN", "starting_structure": "a calculated one from the Open Quantum Materials Database"}, "values": {"unscreened_plasma_energy_of_free_electrons_eV": 3.94, "least_unscreened_plasma_energy_over_polarisations_eV": 3.71, "polarisation_of_plasmon_and_onset": "none, as they are those of the mean ε", "lowest_plasmon_eV": 19.29, "interband_onset_eV": null, "reflectance_percent": {"450 nm": 50, "550 nm": 49, "633 nm": 47, "650 nm": 47}, "permittivity_at_633_nm": {"ε1": 11, "ε2": 16}, "interband_ε2": {"0.5 eV": 25, "0.75 eV": 16, "1 eV": 13, "1.25 eV": 14, "1.5 eV": 18, "2 eV": 16, "3 eV": 15, "5 eV": 11}, "colour_CIELAB": {"L*": 75, "a*": -2, "b*": -2, "C*": 3}, "sunlight_absorbed_by_an_opaque_piece_percent": 51, "daylight_through_a_10_nm_film_percent": 23, "width_of_hyperbolic_range_eV": 0.0, "absorption_of_a_small_sphere_in_water_um2_per_um3": {"400 to 700 nm": 12, "700 to 1350 nm": 5.0}, "mean_interband_ε2_from_800_to_2500_nm": 16}, "ground_state": {"method": "r²SCAN", "program": "dft", "energy_above_hull_meV_per_atom": 74, "magnetic_order": "ferromagnetic", "kind_of_order_is_decided_in_this_method": false}, "notes_on_the_results": {"notes": ["The free electrons' plasma energy is 3.94 eV (4.1 across c and 3.7 along c). The mean ε₁ first rises through zero at 0.90 eV, but with an ε₂ of 15 that is too damped to count as a plasmon. The lowest zero that is sharp, or has little loss, is the plasmon at 19.29 eV.", "Up to 8 eV, the mean ε₂ of the transitions between bands has local peaks of 19 at 1.6 eV, 22 at 2.4 eV and 11 at 4.8 eV. It is already over 1 at 0.3 eV, the lowest energy that is looked at, so no onset is given. A clear window, in which it stays under 1 just above the plasmon, is looked for only where the plasmon lies under 5 eV.", "Between 0.5 and 5 eV, a small sphere of it in water absorbs with its most prominent peak at 0.89 eV, where its cross-section for each volume is 6.9 μm² per μm³ and ε is −1.1 + 11i for the polarisation that absorbs most. By 5 eV that cross-section has risen further, to 45. The sphere's plasmon needs ε₁ near −3.5 and a small ε₂.", "From 4.89 eV to 5.97 eV, ε₁ is negative for one polarisation and positive for another, and that is the widest of several such stretches. But to count as hyperbolic it has to be larger in size than ε₂ in both, and no such range is 0.05 eV wide. Within that stretch it comes nearest at 5.48 eV, where ε is −0.87 + 8.2i across c and 1.5 + 11i along c.", "The remaining notes are on the crystal's structure and ground state.", "The magnetic order is undecided, since the lowest states are too close to rank with confidence. DFT often gives a metal weak moments that the real one lacks, so this one's may not be real."]}, "run_times": {"this_property": ["r²SCAN single point with independent-particle optics (6 atoms, 1,176 k-points, 294-point k-mesh for the optics, 85 bands, k·p interpolation between the k-points, spin-polarised): 4.1 min on 4 vCPUs (Intel Xeon)."]}}